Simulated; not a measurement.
{"formula": "Fe4Ni2GeSi", "space_group": "P-4m2", "property": "magnetic moments under pressure", "method": {"name": "r²SCAN, from cells of slightly less and more volume with the shape and atoms relaxed, at 0 K", "program": "dft", "known_error": "In our tests of r²SCAN on three strongly magnetic metals, the net moment's fall with pressure was within 12% of the measured one in two of them, but three times too small in YFe₂, and in 29 crystals whose d ln m/d ln V was 1 or more, another meta-GGA found no magnetic order in half, and typically differed by a factor of two in the rest."}, "notes": ["The remaining notes are on the crystal's structure and ground state.", "r²SCAN puts the magnetic metals Cr, Fe and Co too low in energy beside many of their compounds, so one that has been made can seem unstable, most of all where that element is among its competing phases.", "r²SCAN can give a metal moments that are too large, or that the real one lacks, and can choose the wrong order."], "values": {"log_moment_slope_with_log_volume": 0.6, "hydrostatic_bulk_modulus_GPa": 197}, "structure": {"cell": {"a": 4.008, "c": 5.694}, "sites": [["Fe", "1a", 0, 0, 0], ["Fe", "1c", 0.5, 0.5, 0.5], ["Fe", "2g", 0, 0.5, 0.2548], ["Ni", "2g", 0, 0.5, 0.7432], ["Ge", "1b", 0.5, 0.5, 0], ["Si", "1d", 0, 0, 0.5]], "relaxed_in": "r²SCAN", "starting_structure": "a calculated one from the Open Quantum Materials Database"}, "ground_state": {"method": "r²SCAN", "program": "dft", "energy_above_hull_meV_per_atom": 29, "magnetic_order": "ferromagnetic"}, "notes_on_the_results": {"notes": ["With 2% less and more volume (steps of 0.02 in ln V), and the shape and atoms relaxed, in the same magnetic order, the pressure changes by +4.13 and −3.77 GPa, which is a bulk modulus of 197 GPa. Each 1% of volume changes a by 0.34% and c by 0.33%.", "The integral of the spin density's size, which is 1.50 μB per atom, changes by −1.21% when squeezed and by +1.17% when stretched, so d ln m/d ln V is 0.60. The net moment changes by −0.109 and +0.103 μB per formula unit."]}, "run_times": {"this_property": ["r²SCAN relaxation in a fixed cell, 5 runs (8 atoms, 864 k-points, spin-polarised): from 19 s (1 step) to 35 s (3 steps) on 16 vCPUs (Intel Xeon), summing to 2.4 min."]}}